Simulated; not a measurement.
{"formula": "Cu6TaVSe8", "space_group": "P-4m2", "property": "orbital make-up of the electronic states", "method": {"name": "r²SCAN, with Löwdin's projections of the states", "program": "our DFT code", "known_error": "In our tests on 61 crystals, our DFT code and VASP agreed within 0.05 eV on a centre and 1 point on a share nine times in ten, but another choice of orbitals often changes a share by 10 to 60% of itself, and typically moves a centre by 0.1 eV, or by 0.3 for an early metal's d and 0.7 for a metal's p."}, "notes": ["Our DFT code projects the states on free atoms' orbitals, made orthogonal by Löwdin's method, and our own script averages over energy, so counts and shares are approximate.", "A shell's centre is the mean energy of the middle 80% of its filled states, over all its element's atoms, and its marks are the means around their 10% and 90% points. Its count includes its share of the bonds, so a formally empty shell has one too.", "The shares of the highest filled and the lowest empty state are means over any states that are degenerate with them. Those within 0.3 eV can differ, since a flatter band nearby can outweigh that state.", "The rest of the states lies in shells that aren't named, such as most elements' outer s, or in no orbital, as between the atoms. Most metals' empty p shells aren't projected on, so their neighbours' counts and shares take in part of that weight.", "These states are calculated without spin–orbit coupling, which would split Se 4p and Ta 5d.", "The remaining notes are on the crystal's structure and ground state.", "r²SCAN puts Cu's and Ag's filled d levels too high, so such a compound's gap is typically 0.6 to 1.1 eV too narrow, and can close."], "structure": {"cell": {"a": 7.95, "c": 5.623}, "sites": [["Cu", "1a", 0, 0, 0], ["Cu", "1b", 0.5, 0.5, 0], ["Cu", "4i", 0.2479, 0.2479, 0.5], ["Ta", "1c", 0.5, 0.5, 0.5], ["V", "1d", 0, 0, 0.5], ["Se", "4j", 0.2406, 0, 0.2583], ["Se", "4k", 0.2486, 0.5, 0.2498]], "relaxed_in": "r²SCAN", "starting_structure": "a calculated one from the Materials Project"}, "values": {"filled_shells": {"Cu 3d": {"electrons_per_atom": 9.7, "centre_eV": -2.35, "lower_mark_eV": -3.9, "upper_mark_eV": -1.1}, "Ta 5d": {"electrons_per_atom": 4.0, "centre_eV": null, "lower_mark_eV": null, "upper_mark_eV": -1.2}, "V 3d": {"electrons_per_atom": 3.9, "centre_eV": -2.43, "lower_mark_eV": -5.7, "upper_mark_eV": -0.7}, "Se 4p": {"electrons_per_atom": 4.6, "centre_eV": -3.4, "lower_mark_eV": -5.2, "upper_mark_eV": -0.8}}, "shares_within_0.3_eV_of_the_valence_band_top_percent": {"Se 4p": 58, "Cu 3d": 38, "the rest": 3}, "shares_within_0.3_eV_of_the_conduction_band_bottom_percent": {"V 3d": 63, "Se 4p": 21, "Cu 3d": 9, "Ta 5d": 2, "the rest": 5}, "shares_of_the_highest_filled_state_percent": {"Se 4p": 61, "Cu 3d": 37, "the rest": 2}, "shares_of_the_lowest_empty_state_percent": {"V 3d": 63, "Se 4p": 18, "Cu 3d": 10, "Ta 5d": 1, "the rest": 8}}, "ground_state": {"method": "r²SCAN", "program": "our DFT code", "energy_above_hull_meV_per_atom": 0, "magnetic_order": "none"}, "notes_on_the_results": {"notes": ["Part of Ta 5d lies far down, among the s bands, which pull its lower mark down to −8.4 eV, and can pull its centre too, which comes out at −3.33 eV, so neither is given as a value.", "Energies are from the valence-band top, and states are counted down to −12 eV, or −17 for Ta 5d, V 3d and Se 4p. A shell may have gaps between its marks, so its centre is a mean and needn't be a level. Weight in a distant band can pull a mark far out, and the centre too."]}, "run_times": {"this_property": ["Our DFT code, r²SCAN single point with density of states (16 atoms, 80 k-points, 490-point k-mesh for the density of states): 56 s on 16 vCPUs (AMD EPYC)."]}}